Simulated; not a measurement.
{"formula": "Tb2Ti2O5S2", "space_group": "I4/mmm", "property": "point defect", "of": {"defect": "N on O's site", "site": ["O", "8g", 0, 0.5, 0.099]}, "method": {"name": "r²SCAN supercell at one k-point, searched from several starting structures in PBEsol, relaxed in VASP, given its energies by single points in our DFT code, corrected for its size, and set against HSE06's band edges", "program": "VASP 6.6.1 for the supercells' structures, with our DFT code for their energies, our DFT code for the band edges and the permittivity, and pydefect 0.10.1 for the correction", "known_error": "Twenty-four acceptors' levels were 0.26 eV from measured ones on average, and mostly too deep, and localised holes were up to 0.8 eV too deep; formation energies were 0.5 eV off for Schottky and Frenkel pairs, nearly all in halides, and a like calculation of neutral oxygen vacancies was 0.8 eV off. All those tests but the oxygen vacancies' had VASP's energies for the supercells, and not our DFT code's. The cells weren't relaxed again in our DFT code, which would usually change the energies only slightly."}, "notes": ["Charges from +1 to −1 were calculated, in a supercell of 99 atoms whose images lie 11.3 Å apart. There, at one mean-value k-point, away from Γ, VASP relaxed eleven defect structures with PBEsol, and then, with r²SCAN, the best at each charge that the defect held. A relaxation stops, often at its first step in the second functional, once it is predicted to gain under 4 meV more in the first or 8 meV in the second, and that gain is counted. One that runs out of steps may have up to 50 meV left. The size correction (after Kumagai and Oba) uses a static permittivity of 24 to 42 by axis. Of two sites it is on the one that is lowest at a charge of −1, by 0.04 eV in PBEsol. Its other charges were started only there, and on another site its levels may differ.", "Aligned by the mean electrostatic potential, HSE06's valence-band top lies 0.34 eV below r²SCAN's, and its conduction-band bottom 0.47 eV above r²SCAN's, whose gap is 1.08 eV with the supercell's settings. The 4f electrons of Tb are held in the core, so any band edge, level or trapping that they would bring is left out. Unless it is said below, a deep level stays put while those edges move, so its depth changes by that edge's shift.", "The competing phases have Tb only as trivalent, so a real phase with another valence could raise the defect's least cost.", "A real Tb ion may take a hole itself, and turn tetravalent, so a state or level that has holes on other atoms may not be real.", "N₂ and O₂ are taken as no richer than at 1000 K and 1 bar, and all else is at 0 K.", "Only the nearest neighbours are listed, so longer bonds may be left out.", "The remaining notes are on the crystal's structure and ground state.", "Tb is calculated as trivalent, with its 4f electrons held in the core, so their moment and levels are left out. Its PAW file is pslibrary's, regenerated with an added f projector that was set by agreement with VASP.", "Tb's filled 4f level can really lie above the anions' bands, and narrow the gap greatly."], "caution": "Some of these results are doubtful; see the notes after them.", "structure": {"cell": {"a": 3.778, "c": 22.951}, "sites": [["Tb", "4e", 0, 0, 0.3339], ["Ti", "4e", 0, 0, 0.0783], ["O", "2a", 0, 0, 0], ["O", "8g", 0, 0.5, 0.099], ["S", "4e", 0, 0, 0.2046]], "relaxed_in": "r²SCAN", "starting_structure": "a measured one from the Crystallography Open Database"}, "values": {"host_band_gap_eV": 1.89, "stable_charges": [0, -1], "further_charges_may_be_stable": true, "transition_levels": [{"charges": "0/-1", "above_valence_band_eV": 0.1, "below_conduction_band_eV": 1.8}], "formation_energy_with_fermi_level_at_valence_band_top_eV": {"+1": null, "0": 2.16, "-1": 2.26}, "formation_energy_with_fermi_level_in_mid_gap_eV": 1.31, "growth_for_these_energies": {"favours_the_defect": "most", "chemical_potentials_from_elements_at_0_K_eV": {"N": -1.03, "O": -3.69}, "in_equilibrium_with": ["N₂ gas at 1000 K and 1 bar", "solid Tb₂O₂S from the Materials Project", "solid TiN from the Materials Project", "solid Tb₂S₃ from the Materials Project"]}, "unpaired_electrons": {"0": 1, "-1": 0}}, "ground_state": {"method": "r²SCAN", "program": "our DFT code", "energy_above_hull_meV_per_atom": 0, "magnetic_order_without_4f_moments": "none"}, "notes_on_the_results": {"notes": ["The formation energies and levels are from single points in our DFT code with r²SCAN, at the same k-point, on the structures that VASP relaxed: the perfect cell's and the defect's at charges of +1 and −1, and also as the trapped hole distorts it. The elements' energies are our DFT code's too, as the chemical potentials are. The structures, the spins and the orbitals that decide which states count are VASP's. So are r²SCAN's own gap and band edges above. Our DFT code holds the 4f electrons of Tb in the core too, with an f projector that was set by agreement with VASP.", "At the level (0/−1) the hole is localised on a pair of S that were 3.38 Å apart, though it is at the point of spreading. Its energy is taken from the orbital that it empties, in the distorted cell with that orbital filled, since r²SCAN would spread it out, and moves with the valence-band top from r²SCAN to HSE06. In our tests holes that spread this far over their neighbours came out 0.2 to 0.3 eV too deep in a cell of the usual size. So this acceptor may really be shallow. It isn't known whether the defect can turn positive, since no starting structure put a second hole into the first one's distortion.", "At a charge of −1, it has 2 Ti at 1.87 Å and 2 Tb at 2.44 Å, where O had 2 Ti at 1.95 Å and 2 Tb at 2.44 Å. At a charge of 0 the defect has the localised hole. It is shared by two S, which close from 3.38 to 2.94 Å and hold 28% and 24% of its orbital.", "These further numbers aren't settled. The distortion that traps the hole costs 0.81 eV, so that its light would peak at 0.98 eV.", "With two or more holes, this defect may have a lower structure than the search found, since the atoms around it can then bond or move in more ways than were tried. So the values that this is likeliest to change aren't given, and the others are for the structures that were found.", "The remaining notes are on the crystal's structure and ground state.", "At its size, the gap in r²SCAN is typically 20 to 40% too narrow, by our tests, and can be under half the real one."]}, "run_times": {"this_property": ["Our DFT code, r²SCAN single point (11 atoms, 72 k-points): 11 s on 4 vCPUs (AMD EPYC).", "Our DFT code, HSE06 single point with band energies (11 atoms, 147 k-points, bands at 1 k-point): 84 s on 16 vCPUs (AMD EPYC).", "Our DFT code, r²SCAN single point with band energies (11 atoms, 144 k-points, bands at 4 k-points): 11 s on 4 vCPUs (AMD EPYC).", "Our DFT code, r²SCAN DFPT Γ-point phonons, permittivity and Born charges with their ground state (11 atoms, 128 k-points, 512-point k-mesh for the field's response in a reduced basis, 1,536-point k-mesh for the sum of the electric susceptibility): 8.1 min on 16 vCPUs (AMD EPYC).", "pydefect, finite-size charge corrections, 15 runs: 2 to 5 s each on 4 vCPUs, summing to 37 s.", "Our DFT code, r²SCAN single point, 4 runs (99 atoms, 1 k-point): from 48 s to 59 s (both of those: charged cell) on 16 vCPUs (Intel Xeon), summing to 3.6 min.", "Our DFT code, r²SCAN single point with band energies (11 atoms, 144 k-points, bands at 19 k-points): 16 s on 16 vCPUs (Intel Xeon).", "Its runs, timed or not, include those on the perfect crystal, and any on an element, but not those behind its hull of competing phases."]}}